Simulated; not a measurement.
{"formula": "Sc6Zr2N", "space_group": "C2/c", "property": "surface energy and work function", "of": {"face": "(0 1 0)", "termination": "4 Sc, with Sc2Zr2N at 1.62 Å beneath it as cut"}, "method": {"name": "r²SCAN on a slab", "program": "dft", "known_error": "In our r²SCAN tests on four faces of Fe and Ni, work functions were 0.25 to 1.0 eV too low, and Fe's mean surface energy matched measurement; other magnets' are untested."}, "notes": ["Those differ slightly, which adds to the error of any difference between the runs, and can by itself fail a check.", "The slab was started in the crystal's magnetic order, and no other was tried at the face.", "The surface stress is rough: in our test on one face of a metal, it went from 0.8 to 1.9 N/m with the mesh and the thickness.", "The cut breaks 33.5 Sc–Sc (3.28 to 3.38 Å) and 6.7 Sc–Zr (3.33 Å) bonds per nm², for the two new faces together.", "The slab is bare and stoichiometric. A learned potential (PET-OMat) chose its cut and starting positions, from which r²SCAN relaxed it. A reconstruction may have been missed, and no other thickness was tried."], "caution": "The crystal's structure or ground state is in some doubt; see the notes after the results.", "values": {"surface_energy_J_per_m2": 1.23, "work_function_eV": 3.21, "tensile_surface_stress_averaged_over_directions_N_per_m": 1.8, "outer_atoms_move_out_from_slab_middle_A": {"Sc": -0.04}}, "structure": {"cell": {"a": 10.59, "b": 13.052, "c": 5.646, "beta": 90.36}, "sites": [["Sc", "8f", 0.1194, 0.0566, 0.4278], ["Sc", "8f", 0.1241, 0.1835, 0.9138], ["Sc", "8f", 0.1222, 0.3156, 0.4111], ["Zr", "8f", 0.1177, 0.4386, 0.9101], ["N", "4e", 0, 0.9372, 0.25]], "relaxed_in": "r²SCAN", "starting_structure": "a calculated one from the Alexandria database", "slab": {"atoms": 36, "thickness_A": 13.1, "surface_cell": {"a": 5.65, "b": 10.59, "gamma": 89.6}}}, "ground_state": {"method": "r²SCAN", "program": "dft", "energy_above_hull_meV_per_atom": 57, "magnetic_order": "ferromagnetic"}, "notes_on_the_results": {"notes": ["The remaining notes are on the crystal's structure and ground state.", "DFT often gives a metal weak moments that the real one lacks, so this one's may not be real."]}, "run_times": {"this_property": ["The learned potential PET-OMat, first guess at the structure, which DFT may not use (18 atoms): 9 s on 4 vCPUs (Intel Xeon).", "The learned potential PET-OMat, screening and relaxations of candidate slabs, 4 runs: from 54 s (at most 96 atoms, 1 face) to 9.7 min (at most 96 atoms, 16 faces) on 16 vCPUs (AMD EPYC), summing to 14 min.", "r²SCAN relaxation in a fixed cell (36 atoms, 28 k-points, spin-polarised, cell with vacuum, 6 steps): 3.2 min on 16 vCPUs (AMD EPYC).", "r²SCAN single point (36 atoms, 60 k-points, spin-polarised, cell with vacuum): 2.4 min on 16 vCPUs (AMD EPYC).", "r²SCAN single point (18 atoms, 600 k-points, spin-polarised): 10 s on one H100 GPU.", "r²SCAN relaxation in a fixed cell, 2 runs (36 atoms, spin-polarised, cell with vacuum): 2.2 min (21 k-points, 5 steps) and 15 min (35 k-points, 6 steps) on 16 vCPUs (AMD EPYC).", "r²SCAN single point, 6 runs (spin-polarised): from 2.8 min (36 atoms, 50 k-points, cell with vacuum) to 20 min (72 atoms, 35 k-points, cell with vacuum) on 16 vCPUs (AMD EPYC), summing to 44 min.", "r²SCAN relaxation in a fixed cell (72 atoms, 20 k-points, spin-polarised, cell with vacuum, 7 steps): 6.5 h on 16 vCPUs (AMD EPYC).", "Together these used 125 vCPU-hours and 10 s of an H100.", "These runs were for 4 cuts of its faces together."]}}